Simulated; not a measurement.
{"formula": "HfPd8Al2", "space_group": "Immm", "property": "electric field gradients and quadrupole couplings", "method": {"name": "r²SCAN", "program": "our DFT code", "known_error": "In our tests on 74 crystals, 83 quadrupole couplings of various elements lay typically 10% from the measured ones, and within 25% four times in five, though small ones can be far off."}, "notes": ["The gradients are for atoms at rest. Vzz is the tensor's principal value of largest size. A coupling is the size of eQVzz/h, for the isotope's tabulated quadrupole moment Q (Stone, IAEA, INDC(NDS)-0833, 2021). A site's number counts its element's sites in the structure's order.", "Spin–orbit coupling is left out, which can move the gradients at and beside Hf. In our tests it moved some heavy elements' by next to nothing, and Bi's in Bi₂Se₃ by over half."], "caution": "Some of these results are doubtful; see the notes after them.", "values": {"sites": {"Hf": {"Vzz_1e21_V_per_m2": 3.85, "asymmetry": 0.58, "isotope": "177Hf", "quadrupole_coupling_size_MHz": 314, "highest_NQR_line_MHz": 64.9}, "Pd1": {"Vzz_1e21_V_per_m2": -5.43, "asymmetry": 0.11, "isotope": "105Pd", "quadrupole_coupling_size_MHz": 86.6, "highest_NQR_line_MHz": 25.9}, "Pd2": {"Vzz_1e21_V_per_m2": -7.56, "asymmetry": 0.24, "isotope": "105Pd", "quadrupole_coupling_size_MHz": 121, "highest_NQR_line_MHz": 35.8}, "Pd3": {"Vzz_1e21_V_per_m2": -2.85, "asymmetry": 0.9, "isotope": "105Pd", "quadrupole_coupling_size_MHz": 45.5, "highest_NQR_line_MHz": 12.2}, "Al": {"Vzz_1e21_V_per_m2": 1.07, "asymmetry": 0.7, "Vzz_axis": "along c", "isotope": "27Al", "quadrupole_coupling_size_MHz": 3.81, "highest_NQR_line_MHz": 1.06}}}, "structure": {"cell": {"a": 4.017, "b": 6.881, "c": 12.265}, "sites": [["Hf", "2a", 0, 0, 0], ["Pd", "4h", 0, 0.1994, 0.5], ["Pd", "4j", 0.5, 0, 0.1487], ["Pd", "8l", 0, 0.2803, 0.1647], ["Al", "4i", 0, 0, 0.3132]], "relaxed_in": "r²SCAN", "starting_structure": "a calculated one from the Alexandria database"}, "ground_state": {"method": "r²SCAN", "program": "our DFT code", "energy_above_hull_meV_per_atom": 55, "magnetic_order": "none"}, "notes_on_the_results": {"notes": ["By Löwdin's projections, Al's p orbital along the axis of Vzz holds 0.72 electrons, and the two across it 0.74 each on average. These counts move charge from anions to cations, so they compare only between sites with like neighbours, and to about 0.03 electron. In our tests an imbalance of under 0.2 electron followed the gradient poorly.", "The gradient at Pd1, Pd2 and Pd3 is what is left of large parts that cancel. In our repeats of gradients over 0.3 × 10²¹ V/m² that passed our other checks, our DFT code's and VASP's sizes differed by over a quarter at 3 of 36 sites of Pd and 12 of 55 of Pt.", "At Hf, Pd1, Pd2 and Pd3, a coarser mesh of k-points may change the gradient by up to a quarter, or by 0.04 × 10²¹ V/m² where it is small.", "Where the asymmetry is near 1, Vzz's sign and axis say little."]}, "run_times": {"this_property": ["Our DFT code, r²SCAN single point with electric field gradients (11 atoms, 1,080 k-points): 30 s on 16 vCPUs (Intel Xeon).", "Our DFT code, r²SCAN single point with electric field gradients (11 atoms, 480 k-points): 67 s on 4 vCPUs (Intel Xeon).", "Our DFT code, r²SCAN single point (11 atoms, 480 k-points): 1.8 min on 4 vCPUs (Intel Xeon).", "Together these used 19 vCPU-minutes."]}}